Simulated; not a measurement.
{"step": "SiClCH2CHCH2* → SiCH2CHCH2* + Cl*", "face": "CoSi₂(110)", "about": "Part of a network of reactions for the thermal atomic layer deposition of CoSi2 on itself. The slab was cut from the crystal at rev-vdW-DF2's lattice (a = 5.349 Å), and is 7.6 Å thick, with its lowest 60% of atoms held and Co and Si outermost. In rev-vdW-DF2 its surface energy is 16% above that of the lowest face that was tried, (111), at chemical potentials midway between those of the film's equilibria with its two neighbouring solids. In rev-vdW-DF2's tests of this slab with Cl, CO and an adatom, a finer k-mesh than the energies' moved an energy of adsorption by up to 0.03 eV (1.8%), a wider cell (where the site was the same) by 0.02 eV (1.3%), and more held layers by 0.03 eV (1.8%), where the percentages are of those energies' mean size.", "method": "Plane-wave PAW DFT in our DFT code. rev-vdW-DF2 made the structures and vibrations, from starts that learned potentials proposed, and r²SCAN+rVV10, optB88-vdW and RPBE are single points on those structures. optB88-vdW is close kin to rev-vdW-DF2, so their agreement shows little, and RPBE has no dispersion, so it binds large fragments too weakly. A star marks what is adsorbed. Each fragment is alone in its cell on a clean face, where a film that grows is crowded and rough. Energies are electronic, with no zero-point energy unless they say so. The slab is Co30Si60, with its lowest 54 atoms held, in a cell of 1.21 nm² by 25 Å, with a dipole correction. Its k-mesh is 2×2 shifted for structures and 3×3 shifted for energies, which are extrapolated from a Gaussian smearing of 0.2 eV. Each energy had a search for lower electronic states. rev-vdW-DF2's also tested for a magnet, and the other methods have spin only where it found one. Wavenumbers are with the slab held still, so by the reduced mass the stretch of a bond to one of its atoms is too low, by up to about half where that atom is much the lighter. Reactants and products are each at their lowest found, and apart, from runs that aren't among those timed here. Atoms count as bonded within 1.22 times the sum of their covalent radii plus 0.1 Å, and hollows of different stacking aren't told apart.", "search": "The learned potential PET-MAD began 18 scans and 40 guesses with the bonds half made, and refined the lowest, which it also tried at 24 other places. Another learned potential climbed from 32 copies of the lowest tops. DFT tried 2 of the lowest paths, and a lower one may exist. Moves between sites and conformers are taken to be faster than the step. One calculator jumped between all these structures, which is the likely cause of any warning on its trajectory's energy.", "known_errors": ["Against 15 barriers of small molecules on Ru, Rh, Ir and NiAl, derived from measurements (three are those of functionals that match molecular beams, one of them RPBE), the mean absolute error was 0.41 eV (46% of the mean size) in rev-vdW-DF2, 0.50 (55%) in r²SCAN+rVV10, 0.35 (39%) in optB88-vdW and 0.16 (18%) in RPBE. On average rev-vdW-DF2 put the 7 from the gas 0.56 eV (77%) too low, the 5 splittings on the surface 0.29 eV (31%) too low and the 3 recombinations 0.28 eV (22%) too high. In rev-vdW-DF2, 29 differences between them of over 0.2 eV (0.87 on average) were 58% off, and 86% had the right sign. So rev-vdW-DF2 missed our pass mark (0.2 eV and 25%, with differences under 50% off and 85% right in sign). RPBE met it. Trends between faces are barely tested. No measured case had a halogen, a precursor or a large ligand, or was on Mo or a silicide.", "A random 162 steps were searched again on PET-MAD alone, about three times as hard and from another seed. In rev-vdW-DF2 its top was over 0.1 eV lower (about 14% of a typical barrier) in 24, and that much higher in 11. Only 10 of the lower ones were converged saddles that lead to the products, and those were at most 0.5 eV lower.", "As a test of the program alone, VASP made r²SCAN+rVV10 single points on the same structures for 1099 steps of smaller fragments without spin. Its barriers differed from our DFT code's by a mean 0.004 eV (0.6% of their mean size), and by at most 0.03."], "outcome": "The top is a saddle that was converged on DFT's forces, with a negative curvature along its mode. DFT relaxations from its two sides gave the structures before and after it. Those could stop at 0.05 eV/Å, so either may be a shelf and no true minimum.", "top_above_the_reactants_eV": {"rev-vdW-DF2": 0.7, "r²SCAN+rVV10": 0.68, "optB88-vdW": 0.9, "RPBE": 0.61, "range": "0.29 eV, 40% of their mean size (0.22 eV without RPBE)"}, "reaction_energy_eV": {"rev-vdW-DF2": 0.27, "r²SCAN+rVV10": 0.11, "optB88-vdW": 0.5, "RPBE": 0.19, "range": "0.39 eV, 146% of their mean size (0.39 eV without RPBE)", "signs": "agree"}, "rates": {"about": "By transition-state theory, at kT/h over the highest in free energy of the top and the two sides, with no tunnelling, diffusion or count of equivalent paths. Where two fragments meet, a constant is per site, and is to be multiplied by both coverages. The adsorbate's atoms vibrate harmonically on a rigid slab, with imaginary modes and those under 50 cm⁻¹ raised to that, which understates the entropy of what is loosely bound.", "°C": [200, 300, 400], "forward": {"rev-vdW-DF2_zero_point_change_to_the_top_eV": -0.03, "rev-vdW-DF2_prefactor_over_the_top_at_300_°C_per_s": "3.4e+13", "log10_rate_constant_per_s": {"rev-vdW-DF2": [6.3, 7.6, 8.5], "r²SCAN+rVV10": [6.5, 7.8, 8.7], "optB88-vdW": [4.2, 5.9, 7.1], "RPBE": [7.2, 8.4, 9.2], "range": [3.0, 2.5, 2.1], "range_without_RPBE": [2.3, 1.9, 1.6]}}, "backward": {"rev-vdW-DF2_zero_point_change_to_the_top_eV": -0.01, "rev-vdW-DF2_prefactor_over_the_top_at_300_°C_per_s": "6.8e+12", "log10_rate_constant_per_s": {"rev-vdW-DF2": [8.3, 9.1, 9.7], "r²SCAN+rVV10": [6.8, 7.9, 8.6], "optB88-vdW": [8.6, 9.4, 9.9], "RPBE": [8.4, 9.2, 9.8], "range": [1.8, 1.5, 1.3], "range_without_RPBE": [1.8, 1.5, 1.3]}}}, "in_rev-vdW-DF2": {"apart": {"SiClCH2CHCH2*": "C to 1 Si (×2); Si to 1 Co and 1 Si", "SiCH2CHCH2*": "C to 1 Co (×2); Si to 2 Co and 4 Si", "Cl*": "Cl to 1 Co and 1 Si"}, "along_the_path": {"before": {"eV_against_the_top_on_the_structures_mesh": -0.35, "parting_Si9–Cl10_Å": 2.11, "bonded": "C to 1 Co (×2); Si to 1 Co and 2 Si"}, "top": {"eV_against_the_top_on_the_structures_mesh": 0.0, "parting_Si9–Cl10_Å": 2.85, "bonded": "C to 1 Co (×2); Si to 2 Co and 4 Si; Cl to 1 Co"}, "after": {"eV_against_the_top_on_the_structures_mesh": -0.46, "parting_Si9–Cl10_Å": 4.1, "bonded": "C to 1 Co (×2); Si to 2 Co and 4 Si; Cl to 1 Co and 1 Si"}}, "at_the_top": {"bonds_to_the_slab_Å": {"C1–Co(s)": [2.19], "C4–Co(s)": [2.27], "Si9–Co(s)": [2.54, 2.74], "Si9–Si(s)": [2.56, 2.59, 2.65, 2.71], "Cl10–Co(s)": [2.3]}, "own_bonds_Å": {"C1–C4": 1.39, "C4–C6": 1.51, "C6–Si9": 1.9}, "bader_charge_e": -0.32, "bader_charges_e": {"C1": -0.14, "C4": -0.1, "C6": -0.63, "Si9": 0.89, "Cl10": -0.58}, "work_function_eV": {"clean": 5.09, "with_it": 4.87}, "d_band_centre_of_the_bonded_atoms_when_clean_eV": -1.17, "largest_move_of_a_slab_atom_Å": 0.37, "wavenumbers_cm-1": "45i 60 101 113 125 149 186 199 237 301 402 426 673 714 754 879 911 920 995 1076 1149 1234 1365 1391 1482 2968 3021 3030 3054 3111", "structure_Å": "C1 0.00 0.00 2.33; H2 -0.87 -0.66 2.40; H3 -0.18 1.05 2.58; C4 1.28 -0.53 2.49; H5 1.38 -1.61 2.57; C6 2.48 0.29 2.90; H7 2.22 1.22 3.40; H8 3.18 -0.28 3.53; Si9 3.23 0.66 1.20; Cl10 5.61 1.52 2.50; Co(s) 0.80 -0.22 0.30; Co(s) 5.45 1.42 0.21; Si(s) 1.32 2.05 0.01; Si(s) 2.58 -1.67 -0.04; Si(s) 3.63 2.91 -0.01; Si(s) 4.91 -0.89 0.02"}}, "doubts": ["Some of these results are doubtful; see the notes after them."], "notes_on_the_results": {"doubts": ["SiClCH2CHCH2* moves an atom of the slab by 0.83 Å, so it doesn't simply lie on the face as that was cut."]}, "run_times": ["a search for a fragment's poses with the learned potential PET-MAD (100 atoms): 593 s on 16 vCPUs (AMD EPYC).", "a search for a step's saddles with the learned potential PET-MAD (100 atoms): 513 s on 16 vCPUs (AMD EPYC).", "rev-vdW-DF2 search for a saddle and its ends in our DFT code, with the learned potential PET-MAD choosing the steps (100 atoms): 1,117 s on 16 vCPUs (Intel Xeon).", "rev-vdW-DF2 relaxation of a slab in our DFT code (90 atoms): 25 s on 16 vCPUs (AMD EPYC).", "rev-vdW-DF2 single point on a slab in our DFT code, with a search for lower electronic states, 3 runs (90 to 100 atoms): 59 to 470 s each on 16 vCPUs (AMD EPYC, Intel Xeon).", "r²SCAN+rVV10 single point on a slab in our DFT code, with a search for lower electronic states, 2 runs (90 to 100 atoms): 132 to 267 s each on 16 vCPUs (AMD EPYC, Intel Xeon).", "optB88-vdW single point on a slab in our DFT code, with a search for lower electronic states, 2 runs (90 to 100 atoms): 120 to 154 s each on 16 vCPUs (Intel Xeon).", "RPBE single point on a slab in our DFT code, with a search for lower electronic states, 2 runs (90 to 100 atoms): 38 to 46 s each on 16 vCPUs (AMD EPYC).", "searches for saddles and their ends with a learned potential, and not DFT (100 atoms): 30 s on one shared H100.", "rev-vdW-DF2 force constants of an adsorbate by finite differences in our DFT code, 2 runs (100 atoms): 696 to 1,472 s each on 16 vCPUs (Intel Xeon)."]}